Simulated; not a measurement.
{"formula": "CaMg3SiN4", "space_group": "I4_1/a", "property": "point defect", "of": {"defect": "O on N's site", "site": ["N", "16f", 0.0877, 0.4226, 0.1843]}, "method": {"name": "r²SCAN supercell at one k-point, searched from several starting structures in PBEsol, relaxed in VASP, given its energies by single points in our DFT code, corrected for its size, and set against HSE06's band edges", "program": "VASP 6.6.1 for the supercells' structures, with our DFT code for their energies, our DFT code for the band edges and the permittivity, and pydefect 0.10.1 for the correction", "known_error": "Twenty donors' levels were 0.15 eV from measured ones on average, but the seven deeper than 0.1 eV were 0.4 off and the worst 1.4; formation energies were 0.5 eV off for Schottky and Frenkel pairs, nearly all in halides, and a like calculation of neutral oxygen vacancies was 0.8 eV off. All those tests but the oxygen vacancies' had VASP's energies for the supercells, and not our DFT code's. The cells weren't relaxed again in our DFT code, which would usually change the energies only slightly. A capture's relaxation and emission peak are more sensitive to that."}, "notes": ["The remaining notes are on the crystal's structure and ground state.", "The gap in r²SCAN is typically 20 to 30% too narrow, by our tests."], "caution": "Some of these results are doubtful; see the notes after them.", "structure": {"origin_choice": 2, "cell": {"a": 11.376, "c": 13.413}, "sites": [["Ca", "16f", 0.2255, 0.0148, 0.4037], ["Mg", "16f", 0.0067, 0.3841, 0.3221], ["Mg", "16f", 0.0155, 0.0886, 0.0605], ["Mg", "16f", 0.0294, 0.094, 0.5612], ["Si", "16f", 0.0399, 0.0693, 0.8032], ["N", "16f", 0.0398, 0.3992, 0.9137], ["N", "16f", 0.0539, 0.4289, 0.699], ["N", "16f", 0.0877, 0.4226, 0.1843], ["N", "16f", 0.0992, 0.42, 0.4537]], "relaxed_in": "r²SCAN", "starting_structure": "a measured one from the Crystallography Open Database"}, "values": {"host_band_gap_eV": 3.7, "stable_charges": [1, 0, -1], "transition_levels": [{"charges": "+1/0", "above_valence_band_eV": 3.36, "below_conduction_band_eV": 0.35}, {"charges": "0/-1", "above_valence_band_eV": 3.61, "below_conduction_band_eV": 0.09}], "formation_energy_with_fermi_level_at_valence_band_top_eV": {"+1": -1.47, "0": 1.89, "-1": 5.5}, "formation_energy_with_fermi_level_in_mid_gap_eV": 0.38, "growth_for_these_energies": {"favours_the_defect": "most", "chemical_potentials_from_elements_at_0_K_eV": {"O": -5.85, "N": -2.28}, "in_equilibrium_with": ["solid MgSiN₂ from the Materials Project", "solid CaO from the Materials Project", "solid MgO from the Materials Project", "solid CaMgSi from the Materials Project"]}, "unpaired_electrons": {"+1": 0, "0": 1, "-1": 0}, "capture_of_a_carrier": {"charge_before": 0, "captures": "hole", "zero_phonon_line_eV": 3.36, "relaxation_energy_eV": 1.17, "mean_phonon_energy_meV": 58, "huang_rhys_factor": null, "classical_barrier_to_nonradiative_capture_eV": null, "emission_peak_if_radiative_eV": 2.19, "emission_width_at_300_K_eV": 0.68}}, "ground_state": {"method": "r²SCAN", "program": "our DFT code", "energy_above_hull_meV_per_atom": 0, "magnetic_order": "none"}, "notes_on_the_results": {"notes": ["Charges from +1 to −1 were calculated, in a supercell of 72 atoms whose images lie 10.5 Å apart. There, at one mean-value k-point, away from Γ, VASP relaxed 13 defect structures with PBEsol, and then, with r²SCAN, the best at each charge that the defect held. A relaxation stops, often at its first step in the second functional, once it is predicted to gain under 4 meV more in the first or 8 meV in the second, and that gain is counted. One that runs out of steps may have up to 50 meV left. The size correction (after Kumagai and Oba) uses a static permittivity of 12.6 to 15.0 by axis. Of three sites it is on the one that is lowest at a charge of +1, by 0.04 and 0.06 eV in PBEsol. Its other charges were started only there, and on another site its levels may differ. Of the four sites that N has, only three were calculated.", "Aligned by the mean electrostatic potential, HSE06's valence-band top lies 0.58 eV below r²SCAN's, and its conduction-band bottom 0.02 eV above r²SCAN's, whose gap is 3.10 eV with the supercell's settings. Unless it is said below, a deep level stays put while those edges move, so its depth changes by that edge's shift.", "The formation energies and levels are from single points in our DFT code with r²SCAN, at the same k-point, on the structures that VASP relaxed: the perfect cell's and the defect's at charges of +1, 0 and −1. The elements' energies are our DFT code's too, as the chemical potentials are. The structures, the spins, the orbitals that decide which states count and the relaxation that follows a capture are VASP's. So are r²SCAN's own gap and band edges above, and the energy by which the perfect crystal traps a carrier, which therefore compares only roughly with the energies here.", "At a charge of +1, it has 1 Si at 1.80 Å, 3 Mg at 1.99 to 2.15 Å and 1 Ca at 2.72 Å, where N had 1 Si at 1.76 Å, 3 Mg at 1.97 to 2.11 Å and 1 Ca at 2.53 Å. At a charge of 0, with one unpaired electron and 59% of the atoms' spin on three N, one O and one Mg, it has 1 Si at 1.76 Å, 3 Mg at 2.03 to 2.17 Å and 1 Ca at 2.53 Å, where N had 1 Si at 1.76 Å, 3 Mg at 1.97 to 2.11 Å and 1 Ca at 2.53 Å. At a charge of −1, it has 1 Si at 1.74 Å, 3 Mg at 2.08 to 2.26 Å and 1 Ca at 2.44 Å, where N had 1 Si at 1.76 Å, 3 Mg at 1.97 to 2.11 Å and 1 Ca at 2.53 Å, and lies 0.3 Å off the site.", "At a charge of 0 the defect can capture a hole from the valence-band top, which frees 3.36 eV. The atoms then move, by 2.2 amu^½ Å in mass-weighted distance, and give 1.17 eV to phonons, so the emission peaks at 2.19 eV. Of that relaxation, 0.28 eV is the correction for the cell's size, mostly for the ions' polarisation beyond it. The motion and its forces are only those within the cell. By the forces that set off that motion, the phonons' mean energy is 58 meV. That makes the band 0.61 eV wide at half its height in the cold, and 0.68 eV at 300 K. The classical barrier to capture and the Huang–Rhys factor are too sensitive to the small forces that were left on the initial structure to be given. Any error in HSE06's gap passes into these energies. Stiff modes rule the phonons' mean energy, so a Huang–Rhys factor made from it would be a lower bound. The hole is taken from its band's edge, though by this method it first traps itself in this crystal, by 0.24 eV, which would lower the zero-phonon line by as much. In our tests in GaN, this method's emission peaks were 0.15 to 0.9 eV too low.", "N₂ and O₂ are taken as no richer than at 1000 K and 1 bar, and all else is at 0 K. With the Fermi level less than 1.47 eV above the valence-band top its energy is below zero, so it would form until it had pushed the Fermi level back.", "The level (0/−1) lies so near the conduction-band bottom that the charge −1 may not be stable. Only the nearest neighbours are listed, so longer bonds may be left out. HSE06 often makes so wide a gap too narrow, by a few tenths of an eV or, in the widest, by over 2 eV, so levels may lie further from one edge or both than is given, and one just inside the true gap may be missed. The edges' error also passes into the formation energies of charged states, and of those with a shallow or localised carrier."]}, "run_times": {"this_property": ["Our DFT code, r²SCAN single point (72 atoms, 16 k-points): 9 s on 16 vCPUs (AMD EPYC).", "Our DFT code, HSE06 single point with band energies (72 atoms, 2×2×2 k-mesh, bands at 1 k-point): 2.9 min on 32 vCPUs (AMD EPYC).", "Our DFT code, r²SCAN single point with band energies (72 atoms, 3×3×3 k-mesh, bands at 4 k-points): 15 s on 16 vCPUs (AMD EPYC).", "Our DFT code, r²SCAN DFPT Γ-point phonons, permittivity and Born charges with their ground state (72 atoms, 16 k-points, further k-points of its own for the field's response): 6.1 min on 16 vCPUs (AMD EPYC).", "pydefect, finite-size charge corrections, 14 runs: 2 s each on 4 vCPUs (AMD EPYC), summing to 28 s.", "Our DFT code, r²SCAN single point, 4 runs (72 atoms, 1 k-point): from 15 s to 84 s (spin-polarised) on 4 vCPUs (Intel Xeon), summing to 3.2 min.", "Its runs, timed or not, include those on the perfect crystal, and any on an element, but not those behind its hull of competing phases."]}}